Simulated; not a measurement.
{"material": "amorphous Sm₀.₉Sr₀.₁O₀.₈₈N₀.₃₈ on GaN", "family": "amorphous insulators on GaN and silicon carbide", "design": {"channel": "GaN", "host": "Sm", "guest": "Sr", "share": 0.1, "nitrogen": 0.3}, "what": "one cell of amorphous Sm₀.₉Sr₀.₁O₀.₈₈N₀.₃₈", "formula": "Sm38Sr4N16O37", "method": "Quenched from the melt with the learned potential PET-MAD, which also gave the vibrations, and relaxed with its cell in r²SCAN (our DFT code). The gap with vibrations is from one snapshot, so its difference from the gap at rest is noisy. A gap is at Γ. It passes over one filled level for every 20 anions, and up to as many empty ones that are spread over fewer than ten atoms. The optical permittivity is from r²SCAN in VASP.", "check_against_measurements": {"summary": "Barriers for holes were compared with 18 photoemission values from three groups, mostly of simple oxides on GaN. A change of insulator within one group's values was 0.63 eV off, against 1.03 eV for predicting no change, but among the metal oxides alone it was hardly better than predicting no change. Barriers for electrons failed the same check (1.6 eV off, no better than no change), and oxynitrides, the interface's own dipole and the other properties are unchecked.", "properties": {"barrier for holes": {"bar": "missed, with an error in a change of 0.63 eV, where 0.5 was allowed and predicting no change gives 1.03", "least_change_taken_as_resolved": "0.65 eV"}}, "failed": {"barrier for electrons": "an error in a change of 1.63 eV, against a bar of 0.50 and 1.60 for predicting no change"}}, "known_limit": "Against 12 measured cases on GaN and SiC, ten of this method's conduction edges were within about 0.8 eV, as often high as low. MgO's was about 3 eV too low, and that of an oxide of Al and Ti 1.5 eV too high. So a change in the barrier for electrons between insulators was no better than predicting none. Where our DFT code holds a lanthanide's 4f shell in the core, it uses pslibrary's PAW files with an added f projector. That projector was set by agreement with VASP, so a repeat in VASP isn't wholly independent.", "caveats": ["The learned potential treated Sm as Y. DFT has Sm with its 4f shell in the core, so the edges leave out any 4f levels.", "By our own rule, a cell is partly crystallised if its cations' strongest Bragg peak is over half a perfect crystal's. Glassy ones have 0.15 to 0.4 of it, and some lie between.", "The hybrid's gaps of these glasses can miss those of real films by about 2 eV either way. Silica's is 9.9 eV against a measured 8.9 (Afanas'ev and Stesmans, 2000), and MgO's barriers on GaN are 2.3 eV for holes and 0.1 for electrons, against a measured 1.2 and 2.8 (Supardan and colleagues, 2019)."], "quench_ps": 13.8, "partly_crystallised": false, "density_g_cm3": 6.446, "optical_permittivity_zz": 4.598, "gap_ev": {"r2scan": 2.271, "hse06": 2.977, "dielectric_dependent_pbe0": 3.463, "dielectric_dependent_pbe0_with_vibrations": 3.374}, "cations": {"Sm": {"anions_around": 5.553, "median_bond_angstrom": 2.361}, "Sr": {"anions_around": 4.5, "median_bond_angstrom": 2.498}}, "largest_force_left_ev_angstrom": 0.043, "structure_from_learned_potential": {"lattice_angstrom": [[11.794, 0.0, 0.0], [0.0, 11.794, 0.0], [0.0, 0.0, 11.794]], "sites_fractional": [["N", 0.2196, 0.6432, 0.2554], ["Sm", 0.5938, 0.773, 0.9177], ["Sm", 0.0904, 0.3194, 0.5929], ["O", 0.9995, 0.5999, 0.762], ["Sm", 0.5999, 0.2801, 0.0431], ["Sm", 0.5466, 0.4766, 0.8032], ["N", 0.2283, 0.37, 0.4737], ["N", 0.7403, 0.5138, 0.7918], ["O", 0.3967, 0.8346, 0.4707], ["O", 0.96, 0.2465, 0.0045], ["Sm", 0.8458, 0.1011, 0.0344], ["O", 0.9696, 0.494, 0.0043], ["Sm", 0.8577, 0.5147, 0.1698], ["O", 0.9391, 0.6711, 0.2247], ["Sm", 0.0642, 0.9169, 0.9812], ["Sm", 0.6399, 0.5099, 0.4571], ["Sm", 0.5551, 0.9682, 0.6392], ["N", 0.4139, 0.0638, 0.7266], ["Sm", 0.8444, 0.8146, 0.1278], ["N", 0.4866, 0.6, 0.9476], ["Sm", 0.3616, 0.4599, 0.5825], ["Sm", 0.1112, 0.4587, 0.8503], ["O", 0.9951, 0.4161, 0.2538], ["O", 0.2458, 0.3901, 0.2189], ["O", 0.7237, 0.2179, 0.9225], ["Sr", 0.5113, 0.2693, 0.3161], ["O", 0.488, 0.4157, 0.1637], ["O", 0.2018, 0.2184, 0.7094], ["Sm", 0.0732, 0.1728, 0.8548], ["N", 0.4336, 0.1604, 0.0577], ["Sm", 0.2715, 0.0685, 0.1057], ["N", 0.2869, 0.9199, 0.2431], ["N", 0.9747, 0.3435, 0.7598], ["O", 0.2036, 0.3056, 0.9491], ["N", 0.5215, 0.5715, 0.6316], ["O", 0.0346, 0.2229, 0.4496], ["O", 0.2657, 0.7742, 0.7389], ["O", 0.2226, 0.7722, 0.0062], ["Sm", 0.8372, 0.3635, 0.9124], ["Sm", 0.1262, 0.5031, 0.371], ["Sm", 0.1003, 0.6528, 0.0965], ["Sm", 0.5936, 0.5651, 0.1096], ["N", 0.5369, 0.8072, 0.732], ["O", 0.4716, 0.3436, 0.9152], ["O", 0.5905, 0.9597, 0.4553], ["Sm", 0.3463, 0.1851, 0.6014], ["O", 0.4606, 0.3135, 0.6626], ["Sm", 0.3392, 0.9227, 0.8387], ["Sm", 0.7022, 0.038, 0.3249], ["O", 0.3562, 0.1503, 0.4122], ["O", 0.0197, 0.5078, 0.529], ["O", 0.7066, 0.0499, 0.6854], ["O", 0.7048, 0.6882, 0.4869], ["O", 0.7693, 0.8584, 0.305], ["O", 0.724, 0.4252, 0.0573], ["Sm", 0.6727, 0.6823, 0.672], ["Sm", 0.2269, 0.7775, 0.3851], ["O", 0.2785, 0.6198, 0.4972], ["N", 0.2183, 0.0464, 0.9249], ["O", 0.6802, 0.1963, 0.4159], ["Sm", 0.3441, 0.4043, 0.0452], ["O", 0.7619, 0.4023, 0.5433], ["O", 0.4774, 0.436, 0.4204], ["O", 0.5522, 0.9486, 0.2402], ["Sm", 0.1303, 0.6498, 0.6364], ["Sm", 0.0862, 0.3338, 0.1087], ["Sm", 0.3645, 0.7837, 0.1357], ["N", 0.5004, 0.67, 0.2453], ["Sm", 0.5583, 0.0119, 0.0678], ["O", 0.7323, 0.68, 0.0465], ["N", 0.9508, 0.0324, 0.8776], ["Sr", 0.6656, 0.2404, 0.6282], ["Sm", 0.6012, 0.7889, 0.358], ["N", 0.2492, 0.5273, 0.7383], ["Sm", 0.3087, 0.6492, 0.8829], ["N", 0.9734, 0.7584, 0.0], ["Sm", 0.4017, 0.7225, 0.6192], ["O", 0.08, 0.7617, 0.4924], ["O", 0.1436, 0.1772, 0.18], ["O", 0.7733, 0.7744, 0.7987], ["O", 0.7343, 0.4831, 0.3001], ["Sm", 0.883, 0.4769, 0.6638], ["Sm", 0.4141, 0.9825, 0.3625], ["Sm", 0.8703, 0.6485, 0.8951], ["Sm", 0.1922, 0.2298, 0.3495], ["O", 0.2129, 0.5327, 0.9975], ["Sm", 0.7986, 0.9567, 0.8103], ["Sr", 0.8976, 0.7324, 0.4132], ["O", 0.9438, 0.9718, 0.1193], ["O", 0.6889, 0.14, 0.1597], ["Sr", 0.8547, 0.3123, 0.3837], ["Sm", 0.3783, 0.5323, 0.296], ["O", 0.7169, 0.9424, 0.9832], ["Sm", 0.3574, 0.1972, 0.8674], ["N", 0.4534, 0.8759, 0.9889]]}, "structure_after_r2scan": {"lattice_angstrom": [[11.913, 0.328, -0.039], [0.328, 12.466, 0.402], [-0.039, 0.402, 11.957]], "sites_fractional": [["N", 0.2154, 0.6454, 0.2512], ["Sm", 0.5932, 0.7672, 0.9129], ["Sm", 0.0926, 0.3359, 0.5923], ["O", 0.9969, 0.6001, 0.7582], ["Sm", 0.6006, 0.2755, 0.0518], ["Sm", 0.5543, 0.4831, 0.8116], ["N", 0.2269, 0.3918, 0.467], ["N", 0.7429, 0.5264, 0.7943], ["O", 0.4015, 0.8252, 0.4481], ["O", 0.9616, 0.2422, 0.0043], ["Sm", 0.85, 0.1001, 0.0353], ["O", 0.9659, 0.4903, 0.0068], ["Sm", 0.8521, 0.5161, 0.1716], ["O", 0.9443, 0.6568, 0.2297], ["Sm", 0.0715, 0.9169, 0.9991], ["Sm", 0.639, 0.5066, 0.4603], ["Sm", 0.5636, 0.9685, 0.6429], ["N", 0.4155, 0.0607, 0.7257], ["Sm", 0.838, 0.8132, 0.1243], ["N", 0.4906, 0.6057, 0.9444], ["Sm", 0.3615, 0.4638, 0.5896], ["Sm", 0.1146, 0.4587, 0.8458], ["O", 0.9921, 0.4081, 0.2593], ["O", 0.2391, 0.3917, 0.2138], ["O", 0.7224, 0.2295, 0.9208], ["Sr", 0.5211, 0.2729, 0.3352], ["O", 0.4861, 0.4095, 0.1698], ["O", 0.2091, 0.2331, 0.7114], ["Sm", 0.0746, 0.1758, 0.8554], ["N", 0.435, 0.1606, 0.0518], ["Sm", 0.2688, 0.0799, 0.1042], ["N", 0.286, 0.9209, 0.2285], ["N", 0.9751, 0.3542, 0.7602], ["O", 0.2052, 0.3036, 0.9521], ["N", 0.521, 0.573, 0.6339], ["O", 0.0408, 0.238, 0.4609], ["O", 0.2583, 0.7777, 0.7316], ["O", 0.2248, 0.7671, 0.0011], ["Sm", 0.8353, 0.3686, 0.9159], ["Sm", 0.1069, 0.5158, 0.3615], ["Sm", 0.1023, 0.6485, 0.0914], ["Sm", 0.5903, 0.5568, 0.1137], ["N", 0.5317, 0.8048, 0.726], ["O", 0.4722, 0.3484, 0.9163], ["O", 0.5847, 0.9537, 0.4562], ["Sm", 0.35, 0.1879, 0.598], ["O", 0.462, 0.302, 0.6675], ["Sm", 0.3325, 0.9254, 0.835], ["Sm", 0.7035, 0.0262, 0.3287], ["O", 0.3603, 0.1563, 0.4073], ["O", 0.0118, 0.5318, 0.5248], ["O", 0.7131, 0.0451, 0.6981], ["O", 0.7077, 0.6766, 0.483], ["O", 0.7653, 0.8484, 0.3056], ["O", 0.7209, 0.4192, 0.0605], ["Sm", 0.673, 0.6831, 0.6685], ["Sm", 0.2233, 0.7776, 0.3724], ["O", 0.2778, 0.6296, 0.4993], ["N", 0.2216, 0.0518, 0.9251], ["O", 0.6888, 0.1833, 0.4208], ["Sm", 0.3405, 0.3959, 0.0473], ["O", 0.7621, 0.3884, 0.5503], ["O", 0.4797, 0.4299, 0.4296], ["O", 0.5502, 0.9464, 0.2393], ["Sm", 0.1257, 0.6592, 0.6298], ["Sm", 0.0781, 0.3359, 0.1061], ["Sm", 0.3659, 0.7854, 0.1298], ["N", 0.4976, 0.6601, 0.2485], ["Sm", 0.5596, 0.0075, 0.0615], ["O", 0.7382, 0.6681, 0.054], ["N", 0.9588, 0.0357, 0.8869], ["Sr", 0.673, 0.232, 0.6431], ["Sm", 0.5913, 0.7828, 0.3561], ["N", 0.2502, 0.5316, 0.7376], ["Sm", 0.3064, 0.6496, 0.8769], ["N", 0.9705, 0.7674, 0.9925], ["Sm", 0.3981, 0.7275, 0.613], ["O", 0.0721, 0.7713, 0.4783], ["O", 0.1417, 0.1832, 0.1897], ["O", 0.7707, 0.7751, 0.7943], ["O", 0.7295, 0.4677, 0.3017], ["Sm", 0.877, 0.484, 0.6596], ["Sm", 0.4065, 0.9853, 0.3546], ["Sm", 0.874, 0.6485, 0.8952], ["Sm", 0.1941, 0.2502, 0.3495], ["O", 0.2114, 0.5316, 0.9915], ["Sm", 0.8177, 0.945, 0.8197], ["Sr", 0.8963, 0.7237, 0.4105], ["O", 0.9438, 0.9613, 0.1296], ["O", 0.6888, 0.1263, 0.158], ["Sr", 0.8501, 0.3031, 0.3903], ["Sm", 0.3707, 0.5247, 0.2973], ["O", 0.7283, 0.9388, 0.9876], ["Sm", 0.3666, 0.2051, 0.8611], ["N", 0.4586, 0.8771, 0.9835]]}, "run_times": ["r²SCAN and HSE06 on the channel's crystal in our DFT code (4 atoms): 11 s on 16 vCPUs (Intel Xeon).", "melt, quench and vibrations of the glass with PET-MAD, 6 runs (95 atoms): 736 to 1,253 s each on 4 vCPUs (AMD EPYC, Intel Xeon).", "r²SCAN relaxation of the glass in our DFT code, 6 runs (95 atoms): 220 to 1,102 s each on 16 vCPUs (Intel Xeon).", "levels of the glass in our DFT code, once with HSE06 and twice with dielectric-dependent PBE0, 6 runs (95 atoms): 333 to 635 s each on 16 vCPUs (Intel Xeon).", "melt and quench of the insulator on the channel with PET-MAD, 10 runs (282 atoms): 790 to 1,438 s each on 16 vCPUs (AMD EPYC, Intel Xeon).", "r²SCAN relaxation of the stack in our DFT code, 10 runs (372 atoms): 877 to 1,433 s each on 16 vCPUs (Intel Xeon)."]}